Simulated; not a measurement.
{"formula": "V4O5F7", "space_group": "P1", "property": "band gap and magnetic moments under pressure", "method": {"name": "r²SCAN+U (U = 1 eV on V), from cells of slightly less and more volume with the shape and atoms relaxed, at 0 K", "program": "dft", "known_error": "In our tests of r²SCAN on nine mostly stiff crystals without moments, the gap's dE/d ln V was on average 1.0 eV from the measured one and its dE/dP 7 meV per GPa, though a soft crystal's error per GPa can be many times that, and those tests say nothing of a magnet's slopes."}, "notes": ["The remaining notes are on the crystal's structure and ground state.", "In our tests on five chlorides and bromides, the gap in r²SCAN with a U was up to 1.5 eV too narrow. We have tested no fluoride, whose gap may be several eV too narrow.", "r²SCAN+U can choose the wrong magnetic order, or give one to a crystal that really has none.", "A U can give moments to a compound with one d electron that really has none, as it does the metal SrVO₃, and VO₂, whose ions really pair."], "caution": "Some of these results are doubtful; see the notes after them.", "structure": {"cell": {"a": 5.141, "b": 5.249, "c": 8.841, "alpha": 106.07, "beta": 90.06, "gamma": 119.07}, "sites": [["V", "1a", 0, 0, 0], ["V", "1a", 0.2068, 0.5286, 0.7589], ["V", "1a", 0.456, 0.0182, 0.4888], ["V", "1a", 0.7378, 0.519, 0.2578], ["O", "1a", 0.0585, 0.3068, 0.8669], ["O", "1a", 0.0906, 0.7832, 0.8205], ["O", "1a", 0.0979, 0.805, 0.4114], ["O", "1a", 0.561, 0.301, 0.3681], ["O", "1a", 0.9531, 0.7884, 0.1122], ["F", "1a", 0.429, 0.2858, 0.0686], ["F", "1a", 0.4375, 0.3058, 0.6673], ["F", "1a", 0.47, 0.7862, 0.6158], ["F", "1a", 0.5869, 0.7973, 0.3211], ["F", "1a", 0.5841, 0.8001, 0.9048], ["F", "1a", 0.9288, 0.283, 0.5721], ["F", "1a", 0.9418, 0.304, 0.1607]], "relaxed_in": "r²SCAN+U (U = 1 eV on V)", "starting_structure": "a calculated one from the Materials Project"}, "values": {"gap_slope_with_pressure_meV_per_GPa": -9.9, "gap_slope_with_log_volume_eV": 0.26, "least_direct_gap_slope_with_log_volume_eV": 0.04, "log_moment_slope_with_log_volume": 0.11, "hydrostatic_bulk_modulus_GPa": 26.3}, "ground_state": {"method": "r²SCAN+U", "program": "dft", "energy_above_hull_meV_per_atom": 12, "band_gap_eV": 1.11, "magnetic_order": "antiferromagnetic", "kind_of_order_is_decided_in_this_method": false}, "notes_on_the_results": {"notes": ["With 2% less and more volume (steps of 0.02 in ln V), and the shape and atoms relaxed, in the same magnetic order, the pressure changes by +0.55 and −0.51 GPa, which is a bulk modulus of 26.3 GPa. Each 1% of volume changes a by 0.48%, b by 0.17% and c by 0.50%, and the angles too.", "The r²SCAN+U gap changes by −4 meV when squeezed and by +6 meV when stretched, so dE/d ln V is 0.26 eV and dE/dP is −9.9 meV per GPa.", "The least direct gap changes by +1 meV when squeezed and by +2 meV when stretched, so its dE/d ln V is 0.04 eV and its dE/dP is −1.4 meV per GPa. The two sides differ, so that slope is rough.", "The integral of the spin density's size, which is 0.27 μB per atom, changes by −0.22% when squeezed and by +0.21% when stretched, so d ln m/d ln V is 0.11.", "A slope of under 1 eV in the volume is within the method's error, so even its sign is unsure.", "The remaining notes are on the crystal's structure and ground state.", "Another structure of this formula, one from the Materials Project in space group P1 too but with its atoms arranged differently, lies 6 meV per atom below the crystal.", "The magnetic order is undecided, since the lowest states are too close to rank with confidence."]}, "run_times": {"this_property": ["r²SCAN+U relaxation in a fixed cell, 9 runs (32 atoms, 112 k-points, spin-polarised): from 3.0 min (4 steps) to 6.0 min (6 steps) on 16 vCPUs (AMD EPYC), summing to 40 min.", "r²SCAN+U single point with band energies, 3 runs (32 atoms, 112 k-points, bands at 56 k-points, spin-polarised): 73 s to 2.0 min each on 16 vCPUs (AMD EPYC), summing to 5.1 min.", "Together these used 12 vCPU-hours."]}}